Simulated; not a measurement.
{"formula": "BaVO3", "space_group": "Pm-3m", "property": "core-level shift in X-ray photoemission", "of": {"line": "O 1s", "reference": "IrO₂, in space group 136"}, "method": {"name": "r²SCAN without a U or spin–orbit coupling, with a core electron lifted to the Fermi level on one atom in a supercell of 40 atoms, and the valence electrons relaxed (ΔSCF). Our own script subtracts the reference crystal's result", "program": "VASP 6.6.1", "known_error": "Our only tests on magnets were ten lines of Fe, Co, Ni, NiO, Co₃Sn₂S₂, CuBi₂O₄ and VN (to which r²SCAN gives moments), of which divalent Cu's lay 1.5 eV below the measured one, and the others from 0.7 below to 0.4 above, while in ionic oxides without moments most lines were about 1 eV too high."}, "notes": ["The spins were started in the crystal's ferromagnetic order, but without its U. The reference, IrO₂, is calculated with no moments allowed, so any shift includes what the moments themselves do.", "A positive shift is a higher binding energy than the reference's. The initial-state part is from the level's depth in the ground state, and the screening part is positive where the hole is screened less well than in the reference. Satellites, vibrations and surfaces are left out.", "The level's depth is from the crystal's own cell, and the screening part from two runs of the supercell with the same settings, with the hole and without. There the hole's atom is a species of its own, and the others may have softer PAW files.", "The reference was calculated at its measured structure.", "The remaining notes are on the crystal's structure and ground state.", "A real form can lie above another if it is made at high pressure or temperature. DFT can also misrank two forms, as r²SCAN puts rutile above anatase, and hcp Co above bcc.", "r²SCAN+U can choose the wrong magnetic order, or give one to a crystal that really has none.", "A U can give moments to a compound with one d electron that really has none, as it does the metal SrVO₃, and VO₂, whose ions really pair."], "caution": "Some of these results are doubtful; see the notes after them.", "values": {"binding_energy_from_the_fermi_level_eV": 528.76, "binding_energy_shift_eV": -1.24, "initial_state_part_eV": -1.44, "screening_part_eV": 0.2, "counted_from": "the Fermi level", "reference_counted_from": "the Fermi level"}, "structure": {"cell": {"a": 3.939}, "sites": [["Ba", "1a", 0, 0, 0], ["V", "1b", 0.5, 0.5, 0.5], ["O", "3c", 0, 0.5, 0.5]], "relaxed_in": "r²SCAN+U (U = 1 eV on V)", "starting_structure": "a calculated one from the Materials Project"}, "ground_state": {"method": "r²SCAN+U", "program": "our DFT code", "energy_above_hull_meV_per_atom": 95, "magnetic_order": "ferromagnetic"}, "notes_on_the_results": {"notes": ["A magnetic oxide or halide that has no gap here may be a false metal, whose orbitals can rearrange throughout the supercell once the hole lowers the symmetry, and so make the hole too cheap. A cell of 20 atoms gives the same cost within 0.1 eV, which shows no sign of such a rearrangement. It doesn't tell whether the real crystal has a gap.", "The remaining notes are on the crystal's structure and ground state.", "Another structure of this formula, one from the Materials Project in space group C2, lies 29 meV per atom below the crystal.", "The lowest calculated mixture of competing phases rests on the fitted energy of V, with which that metal's compounds are usually off by 0.1 eV for each of its atoms, and seldom by over 0.3. Alloys and other metal-rich compounds of V are left out in r²SCAN+U, and one of them might lower the mixture.", "The V ions lie on a symmetry axis and, by a rough count from the net moment, may have their d level partly filled, and no run started from a Jahn–Teller distortion that alternates from ion to ion. So r²SCAN+U could have missed a gap that needs such a distortion, or an order of the orbitals or charges.", "The crystal comes out as a metal with its U, which suits insulators: a U favours moments, and an order of charges or orbitals that would open a gap can be missed."]}, "run_times": {"this_property": ["VASP, r²SCAN ground state with its core levels, 2 runs: 44 s (5 atoms, 1,458 k-points, spin-polarised) and 61 s (6 atoms, 1,408 k-points) on 16 vCPUs (AMD EPYC).", "VASP, r²SCAN ΔSCF core-level binding energy from a ground state and a core-hole run, 3 runs: from 3.6 min (20 atoms, 5×5×5 k-mesh, spin-polarised) to 15 min (48 atoms, 75 k-points) on 16 vCPUs, summing to 27 min.", "Together these used 7.7 vCPU-hours.", "Its runs, timed or not, include those on its reference."]}}